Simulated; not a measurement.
{"formula": "Pt3CuB", "space_group": "C2/m", "property": "orbital make-up of the electronic states", "method": {"name": "r²SCAN, with Löwdin's projections of the states", "program": "our DFT code", "known_error": "In our tests on 61 crystals, our DFT code and VASP agreed within 0.05 eV on a centre and 1 point on a share nine times in ten, but another choice of orbitals often changes a share by 10 to 60% of itself, and typically moves a centre by 0.1 eV, or by 0.3 for an early metal's d and 0.7 for a metal's p."}, "notes": ["Our DFT code projects the states on free atoms' orbitals, made orthogonal by Löwdin's method, and our own script averages over energy, so counts and shares are approximate.", "A shell's centre is the mean energy of the middle 80% of its filled states, over all its element's atoms, and its marks are the means around their 10% and 90% points. Its count includes its share of the bonds, so a formally empty shell has one too.", "Energies are from the Fermi level, and states are counted down to −12 eV, or −17 for B 2p. A shell may have gaps between its marks, so its centre is a mean and needn't be a level. Weight in a distant band can pull a mark far out, and the centre too.", "Densities of states are of both spins, and are converged to about 5%, except beside narrow peaks and in dips. Those at the Fermi level are averaged over about 0.1 eV, so beside a steep edge they take in its tail.", "The rest of the states lies in shells that aren't named, such as most elements' outer s, or in no orbital, as between the atoms. Most metals' empty p shells aren't projected on, so their neighbours' counts and shares take in part of that weight.", "These states are calculated without spin–orbit coupling, which would split Pt 5d."], "values": {"filled_shells": {"Pt 5d": {"electrons_per_atom": 8.9, "centre_eV": -3.74, "lower_mark_eV": -6.5, "upper_mark_eV": -1.1}, "Cu 3d": {"electrons_per_atom": 9.8, "centre_eV": -1.93, "lower_mark_eV": -3.5, "upper_mark_eV": -1.0}, "B 2p": {"electrons_per_atom": 2.5, "centre_eV": -5.6, "lower_mark_eV": -7.9, "upper_mark_eV": -1.9}}, "states_at_the_fermi_level_per_eV_per_atom": 0.33, "mean_states_per_eV_per_atom_in_ranges_from_the_fermi_level": {"−1.5 to 0 eV": 1.06, "−0.3 to 0 eV": 0.39, "0 to 0.3 eV": 0.29, "0 to 1.5 eV": 0.29}, "shares_at_the_fermi_level_percent": {"Pt 5d": 61, "Cu 3d": 10, "B 2p": 8, "the rest": 20}, "states_at_the_fermi_level_per_eV_per_atom_of_its_element": {"Pt 5d": 0.34, "Cu 3d": 0.17, "B 2p": 0.14}}, "structure": {"cell": {"a": 9.496, "b": 5.526, "c": 5.516, "beta": 106.94}, "sites": [["Pt", "4i", 0.0435, 0, 0.2691], ["Pt", "8j", 0.2065, 0.2486, 0.7269], ["Cu", "4i", 0.4508, 0, 0.6943], ["B", "4i", 0.169, 0, 0.0009]], "relaxed_in": "r²SCAN", "starting_structure": "a calculated one from the Open Quantum Materials Database"}, "ground_state": {"method": "r²SCAN", "program": "our DFT code", "energy_above_hull_meV_per_atom": 2, "magnetic_order": "none"}, "notes_on_the_results": {"notes": ["Within 1.5 eV of the Fermi level the density of states, per eV and atom and averaged over about 0.1 eV, is highest (1.85) at −1.15 eV. Within 1.5 eV of the Fermi level it is lowest (0.23) at +0.85 eV."]}, "run_times": {"this_property": ["Our DFT code, r²SCAN single point with density of states (10 atoms, 448 k-points, 2,548-point k-mesh for the density of states): 46 s on 16 vCPUs (AMD EPYC)."]}}